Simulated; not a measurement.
{"step": "Al(N(CH3)2)* + H* → Al* + HN(CH3)2*", "face": "Ni₂Al₃(10-11)", "about": "Part of a network of reactions for the thermal atomic layer deposition of Ni2Al3 on itself. The slab was cut from the crystal at rev-vdW-DF2's lattice (a = 4.023, c = 4.895 Å), and is 8.5 Å thick, with its lowest 56% of atoms held and Al outermost. In rev-vdW-DF2 it had the lowest surface energy of 27 endings of 9 low-index faces that aren't polar, each in its smallest cell, at chemical potentials midway between those of the film's equilibria with its two neighbouring solids. In rev-vdW-DF2's tests of this slab with Cl, CO and an adatom, a finer k-mesh than the energies' moved an energy of adsorption by up to 0.01 eV (0.9%), a wider cell (where the site was the same) by 0.01 eV (0.9%), and more held layers by 0.04 eV (2.9%), where the percentages are of those energies' mean size.", "method": "Plane-wave PAW DFT in our DFT code. rev-vdW-DF2 made the structures and vibrations, from starts that learned potentials proposed, and r²SCAN+rVV10, optB88-vdW and RPBE are single points on those structures. optB88-vdW is close kin to rev-vdW-DF2, so their agreement shows little, and RPBE has no dispersion, so it binds large fragments too weakly. A star marks what is adsorbed. Each fragment is alone in its cell on a clean face, where a film that grows is crowded and rough. Energies are electronic, with no zero-point energy unless they say so. The slab is Al60Ni30, with its lowest 50 atoms held, in a cell of 1.21 nm² by 27.5 Å, with a dipole correction. Its k-mesh is 2×2 shifted for structures and 3×3 for energies, which are extrapolated from a Gaussian smearing of 0.2 eV. Each energy had a search for lower electronic states. rev-vdW-DF2's also tested for a magnet, and the other methods have spin only where it found one. Wavenumbers are with the slab held still, so by the reduced mass the stretch of a bond to one of its atoms is too low, by up to about half where that atom is much the lighter. Reactants and products are each at their lowest found, and apart, from runs that aren't among those timed here. Atoms count as bonded within 1.22 times the sum of their covalent radii plus 0.1 Å, and hollows of different stacking aren't told apart.", "search": "The learned potential PET-MAD began 18 scans and 40 guesses with the bonds half made, and refined the lowest, which it also tried at 24 other places. Another learned potential climbed from 32 copies of the lowest tops. DFT tried 2 of the lowest paths, and a lower one may exist. Moves between sites and conformers are taken to be faster than the step. One calculator jumped between all these structures, which is the likely cause of any warning on its trajectory's energy.", "known_errors": ["Against 15 barriers of small molecules on Ru, Rh, Ir and NiAl, derived from measurements (three are those of functionals that match molecular beams, one of them RPBE), the mean absolute error was 0.41 eV (46% of the mean size) in rev-vdW-DF2, 0.50 (55%) in r²SCAN+rVV10, 0.35 (39%) in optB88-vdW and 0.16 (18%) in RPBE. On average rev-vdW-DF2 put the 7 from the gas 0.56 eV (77%) too low, the 5 splittings on the surface 0.29 eV (31%) too low and the 3 recombinations 0.28 eV (22%) too high. In rev-vdW-DF2, 29 differences between them of over 0.2 eV (0.87 on average) were 58% off, and 86% had the right sign. So rev-vdW-DF2 missed our pass mark (0.2 eV and 25%, with differences under 50% off and 85% right in sign). RPBE met it. Trends between faces are barely tested. No measured case had a halogen, a precursor or a large ligand, or was on Mo or a silicide.", "In all 26 whole reactions that were checked against tabulated enthalpies (of metal halides, carbonyls and RuO₄), all four methods put the way from the gaseous precursor to the film too far uphill, by a mean 1.6 to 1.9 eV a molecule (47% to 57% of the mean size). Their spread doesn't show this error, and how it's shared among the steps is unknown.", "A random 162 steps were searched again on PET-MAD alone, about three times as hard and from another seed. In rev-vdW-DF2 its top was over 0.1 eV lower (about 14% of a typical barrier) in 24, and that much higher in 11. Only 10 of the lower ones were converged saddles that lead to the products, and those were at most 0.5 eV lower.", "As a test of the program alone, VASP made r²SCAN+rVV10 single points on the same structures for 1099 steps of smaller fragments without spin. Its barriers differed from our DFT code's by a mean 0.004 eV (0.6% of their mean size), and by at most 0.03."], "outcome": "The top is a saddle that was converged on DFT's forces, with a negative curvature along its mode. DFT relaxations from its two sides gave the structures before and after it. Those could stop at 0.05 eV/Å, so either may be a shelf and no true minimum. It's the highest point of a path of several stages, not all of which DFT followed.", "top_above_the_reactants_eV": {"rev-vdW-DF2": 1.59, "r²SCAN+rVV10": 1.69, "optB88-vdW": 1.67, "RPBE": 1.25, "range": "0.44 eV, 28% of their mean size (0.10 eV without RPBE)"}, "reaction_energy_eV": {"rev-vdW-DF2": 0.13, "r²SCAN+rVV10": 0.18, "optB88-vdW": 0.21, "RPBE": -0.07, "range": "0.28 eV, 190% of their mean size (0.08 eV without RPBE)", "signs": "differ, but only by RPBE's"}, "rates": {"about": "By transition-state theory, at kT/h over the highest in free energy of the top and the two sides, with no tunnelling, diffusion or count of equivalent paths. Where two fragments meet, a constant is per site, and is to be multiplied by both coverages. The adsorbate's atoms vibrate harmonically on a rigid slab, with imaginary modes and those under 50 cm⁻¹ raised to that, which understates the entropy of what is loosely bound.", "°C": [200, 300, 400], "forward": {"rev-vdW-DF2_zero_point_change_to_the_top_eV": -0.05, "rev-vdW-DF2_prefactor_over_the_top_at_300_°C_per_s": "5.4e+13", "log10_rate_constant_per_s": {"rev-vdW-DF2": [-2.7, 0.2, 2.3], "r²SCAN+rVV10": [-3.8, -0.7, 1.5], "optB88-vdW": [-3.6, -0.5, 1.6], "RPBE": [0.8, 3.1, 4.7], "range": [4.6, 3.8, 3.2], "range_without_RPBE": [1.1, 0.9, 0.8]}}, "backward": {"rev-vdW-DF2_zero_point_change_to_the_top_eV": -0.23, "rev-vdW-DF2_prefactor_over_the_top_at_300_°C_per_s": "1.8e+13", "log10_rate_constant_per_s": {"rev-vdW-DF2": [0.1, 2.4, 4.1], "r²SCAN+rVV10": [-0.4, 2.0, 3.8], "optB88-vdW": [0.1, 2.4, 4.1], "RPBE": [1.5, 3.6, 5.1], "range": [1.9, 1.6, 1.3], "range_without_RPBE": [0.5, 0.4, 0.3]}}}, "in_rev-vdW-DF2": {"apart": {"Al(N(CH3)2)*": "Al to 4 Al; N to 1 Al", "H*": "H to 1 Al", "Al*": "Al to 4 Al", "HN(CH3)2*": "N to 1 Al"}, "along_the_path": {"before": {"eV_against_the_top_on_the_structures_mesh": -1.05, "parting_Al1–N6_Å": 1.8, "forming_N6–H11_Å": 2.96, "bonded": "Al to 4 Al; H to 1 Al"}, "top": {"eV_against_the_top_on_the_structures_mesh": 0.0, "parting_Al1–N6_Å": 1.91, "forming_N6–H11_Å": 1.47, "bonded": "Al to 4 Al; H to 1 Al"}, "after": {"eV_against_the_top_on_the_structures_mesh": -0.87, "parting_Al1–N6_Å": 2.05, "forming_N6–H11_Å": 1.03, "bonded": "Al to 4 Al"}}, "at_the_top": {"bonds_to_the_slab_Å": {"Al1–Al(s)": [2.55, 2.63, 2.63, 2.65], "H11–Al(s)": [1.99]}, "own_bonds_Å": {"Al1–N6": 1.91, "C2–N6": 1.46, "N6–C7": 1.46, "Al1–H11": 1.94}, "bader_charge_e": -0.47, "bader_charges_e": {"Al1": 0.45, "C2": 0.33, "N6": -1.25, "C7": 0.33}, "work_function_eV": {"clean": 3.87, "with_it": 3.44}, "largest_move_of_a_slab_atom_Å": 0.41, "wavenumbers_cm-1": "1247i 43 70 81 144 156 173 206 217 240 305 370 571 898 912 1038 1055 1079 1159 1160 1224 1386 1411 1421 1432 1441 1459 2892 2898 2940 2947 2985 2986", "structure_Å": "Al1 0.00 0.00 1.83; C2 -0.37 1.74 4.17; H3 -0.88 1.16 4.97; H4 -1.14 2.15 3.50; H5 0.17 2.58 4.65; N6 0.55 0.91 3.41; C7 1.73 0.47 4.17; H8 2.22 1.34 4.64; H9 1.45 -0.25 4.96; H10 2.44 -0.02 3.49; H11 0.98 1.62 2.21; Al(s) 1.69 -0.93 0.02; Al(s) -1.61 1.05 0.03; Al(s) 1.09 1.81 0.23; Al(s) -0.98 -1.65 0.15"}}, "run_times": ["a search for a fragment's poses with the learned potential PET-MAD (100 atoms): 743 s on 16 vCPUs (Intel Xeon).", "a search for a step's saddles with the learned potential PET-MAD (101 atoms): 2,278 s on 16 vCPUs (Intel Xeon).", "rev-vdW-DF2 search for a saddle and its ends in our DFT code, with the learned potential PET-MAD choosing the steps, 2 runs (101 atoms): 731 to 1,076 s each on 16 vCPUs (AMD EPYC, Intel Xeon).", "rev-vdW-DF2 relaxation of a slab in our DFT code (90 atoms): 31 s on 16 vCPUs (AMD EPYC).", "rev-vdW-DF2 single point on a slab in our DFT code, with a search for lower electronic states, 3 runs (90 to 101 atoms): 22 to 864 s each on 16 vCPUs (AMD EPYC, Intel Xeon).", "r²SCAN+rVV10 single point on a slab in our DFT code, with a search for lower electronic states, 2 runs (90 to 101 atoms): 209 to 313 s each on 16 vCPUs (Intel Xeon).", "optB88-vdW single point on a slab in our DFT code, with a search for lower electronic states, 2 runs (90 to 101 atoms): 118 to 123 s each on 16 vCPUs (Intel Xeon).", "RPBE single point on a slab in our DFT code, with a search for lower electronic states, 2 runs (90 to 101 atoms): 76 to 205 s each on 16 vCPUs (Intel Xeon).", "searches for saddles and their ends with a learned potential, and not DFT (101 atoms): 18 s on one shared H100.", "rev-vdW-DF2 force constants of an adsorbate by finite differences in our DFT code, 2 runs (101 atoms): 586 to 1,091 s each on 16 vCPUs (AMD EPYC, Intel Xeon)."]}